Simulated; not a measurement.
{"formula": "Er6Cu16Al7", "space_group": "Fm-3m", "property": "electric field gradients and quadrupole couplings", "method": {"name": "r²SCAN", "program": "our DFT code", "known_error": "In our tests on 74 crystals, 83 quadrupole couplings of various elements lay typically 10% from the measured ones, and within 25% four times in five, though small ones can be far off."}, "notes": ["In our tests on five metals of lanthanides with 4f in the core, each relaxed in both codes, our DFT code's and VASP's gradients at atoms other than the lanthanide and Pt differed by up to a quarter, and small ones and their asymmetries by more.", "The remaining notes are on the crystal's structure and ground state.", "Er is calculated as trivalent, with its 4f electrons held in the core, so their moment and levels are left out. Its PAW file is pslibrary's, regenerated with an added f projector that was set by agreement with VASP."], "caution": "Some of these results are doubtful; see the notes after them.", "structure": {"cell": {"a": 12.169}, "sites": [["Er", "24e", 0.2873, 0, 0], ["Cu", "32f", 0.122, 0.122, 0.122], ["Cu", "32f", 0.3267, 0.3267, 0.3267], ["Al", "4a", 0, 0, 0], ["Al", "24d", 0, 0.25, 0.25]], "relaxed_in": "r²SCAN", "starting_structure": "a calculated one from the Materials Project"}, "values": {"sites": null}, "ground_state": {"method": "r²SCAN", "program": "our DFT code", "energy_above_hull_meV_per_atom": 0, "magnetic_order_without_4f_moments": "none"}, "notes_on_the_results": {"notes": ["The gradients are for atoms at rest. Vzz is the tensor's principal value of largest size, in 10²¹ V/m², and η its asymmetry. C_Q is the size of eQVzz/h, for ⁶³Cu, which has spin 3/2 and Q = −220 mb (Stone, IAEA, INDC(NDS)-0833, 2021). A site's number counts its element's sites in the structure's order. None is given as a value, since a gradient at Cu didn't settle.", "At Cu1, Vzz = −1.00 along ⟨111⟩ (towards a neighbouring Al) and η = 0, so ⁶³Cu has C_Q = 5.30 MHz and its NQR line at 2.65 MHz.", "The gradient at Cu2 didn't settle, since its Vzz of about +0.17 changes by 0.19 on a coarser mesh of k-points.", "By Löwdin's projections, Cu1's d orbitals hold 9.71 electrons, and dxy + dx²−y² − (dxz + dyz)/2 − dz² is 0.00, with z along the axis of Vzz. These counts move charge from anions to cations, so they compare only between sites with like neighbours, and to about 0.03 electron. A positive imbalance makes Vzz more positive, but uneven p orbitals, which aren't counted, often outweigh it.", "Vzz at other sites: Er +14.8, Al1 0 by symmetry, Al2 −0.38 (with η = 0.84, so of unsure sign). Vzz at Er is unsure, since the 4f electrons are frozen as a round shell, which leaves out their own gradient. Vzz at Al2 is unsure, since it changes much with the k-points.", "At another element's site that isn't called unsure, a coarser mesh of k-points may change the gradient by up to a quarter, or by 0.04 × 10²¹ V/m² where it is small."]}, "run_times": {"this_property": ["Our DFT code, r²SCAN single point with electric field gradients (29 atoms, 6×6×6 k-mesh): 25 s on 16 vCPUs (AMD EPYC).", "Our DFT code, r²SCAN single point with electric field gradients (29 atoms, 5×5×5 k-mesh): 38 s on 4 vCPUs (AMD EPYC).", "Our DFT code, r²SCAN single point (29 atoms, 6×6×6 k-mesh): 28 s on 16 vCPUs (Intel Xeon).", "Together these used 17 vCPU-minutes."]}}